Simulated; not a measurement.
{"formula": "Ta2Nb3Au", "space_group": "P4/mmm", "property": "orbital make-up of the electronic states", "method": {"name": "r²SCAN, with Löwdin's projections of the states", "program": "our DFT code", "known_error": "In our tests on 61 crystals, our DFT code and VASP agreed within 0.05 eV on a centre and 1 point on a share nine times in ten, but another choice of orbitals often changes a share by 10 to 60% of itself, and typically moves a centre by 0.1 eV, or by 0.3 for an early metal's d and 0.7 for a metal's p."}, "notes": ["Our DFT code projects the states on free atoms' orbitals, made orthogonal by Löwdin's method, and our own script averages over energy, so counts and shares are approximate.", "A shell's centre is the mean energy of the middle 80% of its filled states, over all its element's atoms, and its marks are the means around their 10% and 90% points. Its count includes its share of the bonds, so a formally empty shell has one too.", "Energies are from the Fermi level, and states are counted down to −12 eV, or −17 for Ta 5d and Nb 4d. A shell may have gaps between its marks, so its centre is a mean and needn't be a level. Weight in a distant band can pull a mark far out, and the centre too.", "Densities of states are of both spins, and are converged to about 5%, except beside narrow peaks and in dips. Those at the Fermi level are averaged over about 0.1 eV, so beside a steep edge they take in its tail.", "The rest of the states lies in shells that aren't named, such as most elements' outer s, or in no orbital, as between the atoms. Most metals' empty p shells aren't projected on, so their neighbours' counts and shares take in part of that weight.", "These states are calculated without spin–orbit coupling, which would split Au 5d and Ta 5d."], "structure": {"cell": {"a": 3.355, "c": 9.552}, "sites": [["Ta", "2g", 0, 0, 0.1702], ["Nb", "1c", 0.5, 0.5, 0], ["Nb", "2h", 0.5, 0.5, 0.3299], ["Au", "1b", 0, 0, 0.5]], "relaxed_in": "r²SCAN", "starting_structure": "a calculated one from the Alexandria database"}, "values": {"filled_shells": {"Ta 5d": {"electrons_per_atom": 4.0, "centre_eV": -1.79, "lower_mark_eV": -3.7, "upper_mark_eV": -0.5}, "Nb 4d": {"electrons_per_atom": 4.3, "centre_eV": -1.92, "lower_mark_eV": -4.7, "upper_mark_eV": -0.4}, "Au 5d": {"electrons_per_atom": 9.5, "centre_eV": -5.44, "lower_mark_eV": -6.2, "upper_mark_eV": -3.4}}, "states_at_the_fermi_level_per_eV_per_atom": 0.95, "mean_states_per_eV_per_atom_in_ranges_from_the_fermi_level": {"−1.5 to 0 eV": 1.2, "−0.3 to 0 eV": 0.95, "0 to 0.3 eV": 1.06, "0 to 1.5 eV": 0.77}, "shares_at_the_fermi_level_percent": {"Nb 4d": 58, "Ta 5d": 23, "Au 5d": 4, "the rest": 15}, "states_at_the_fermi_level_per_eV_per_atom_of_its_element": {"Ta 5d": 0.67, "Nb 4d": 1.11, "Au 5d": 0.23}}, "ground_state": {"method": "r²SCAN", "program": "our DFT code", "energy_above_hull_meV_per_atom": 66, "magnetic_order": "none"}, "notes_on_the_results": {"notes": ["Within 1.5 eV of the Fermi level the density of states, per eV and atom and averaged over about 0.1 eV, is highest (1.50) at −1.15 eV. It stays above half of that from −2.18 to +0.47 eV, which reaches beyond those 1.5 eV. Within 1.5 eV of the Fermi level it is lowest (0.55) at +1.15 eV."]}, "run_times": {"this_property": ["Our DFT code, r²SCAN single point with density of states (6 atoms, 484 k-points, 2,800-point k-mesh for the density of states): 36 s on 4 vCPUs (AMD EPYC)."]}}